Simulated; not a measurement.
{"formula": "MnAu5Ga", "space_group": "Cmcm", "property": "relaxed structure and formation energy", "method": {"name": "r²SCAN", "program": "dft", "known_error": "On magnetic metals in our tests, it missed measured formation enthalpies by 0.08 eV per atom and volumes by 2% on average. Its competing phases and elements may have used any of our builds. Put on one zero, their energies agreed within 0.13 meV per atom in nine of ten, but about one magnetic run in fifty ended in another state."}, "notes": ["A learned potential took the relaxation's first steps, and DFT finished it. No distortion of lower symmetry was looked for, except any that an order of spins or orbitals brings, so the crystal may be unstable against one.", "The values with spin–orbit coupling rest on a further run, with no atom moved and the spins started along c. All the others leave it out.", "The hull is built from a list of measured and predicted phases of these elements, in the same method. Most of those were relaxed by a learned potential and then loosely by DFT, which in a few left the potential's cell as it was.", "In our tests the cohesive energies of 22 transition metals missed by 0.4 eV per atom on average, and a compound carries its elements' errors in proportion.", "The states at the Fermi level are averaged over about 0.1 eV.", "A label such as Au1 counts that element's sites, in the structure's order.", "The formation energy is relative to antiferromagnetic δ-Mn (lower in r²SCAN than its usual form), fcc Au and α-Ga.", "Our list of phases has no other structure of this formula, so none was compared.", "r²SCAN can give a metal moments that are too large, or that the real one lacks, and can choose the wrong order."], "values": {"formation_energy_eV_per_atom": -0.154, "energy_above_hull_meV_per_atom": 52, "cohesive_energy_eV_per_atom": 3.47, "band_gap_eV": 0.0, "states_at_fermi_level_per_eV_per_atom": 0.3, "unenhanced_sommerfeld_coefficient_mJ_per_K2_per_mol_of_atoms": 0.7, "density_g_per_cm3": 14.86, "volume_Å3_per_atom": 17.71, "magnetic_order": "antiferromagnetic", "kind_of_order_is_decided_in_this_method": true, "net_moment_μB_per_formula_unit": 0.0, "formation_energy_with_spin_orbit_eV_per_atom": -0.16, "band_gap_with_spin_orbit_eV": 0.0, "states_at_fermi_level_with_spin_orbit_per_eV_per_atom": 0.31, "dimensions_of_bonding": 3, "is_polar": false, "nearest_neighbours_Å": {"Au–Ga": 2.45, "Mn–Au": 2.75}, "neighbours": {"Mn": "10 Au (4 at 2.75, 4 at 2.81 and 2 at 2.85 Å)", "Au1": "1 Ga at 2.45 Å, 2 Mn at 2.85 Å and 8 Au (4 at 2.88 and 4 at 3.01 Å)", "Au2": "2 Ga at 2.61 and 3.19 Å, 2 Mn at 2.75 and 2.81 Å and 8 Au at 2.86 to 3.24 Å", "Ga": "10 Au (5 at 2.45 to 2.61 and 5 at 3.19 to 3.26 Å)"}, "shortest_distances_of_other_pairs_Å": {"Mn–Ga": 3.64}, "lowest_mixture_of_other_formulas": [{"formula": "MnAu4", "space_group": "I4/m", "share_of_atoms": 0.536, "formation_energy_eV_per_atom": -0.199, "structure_is_from": "the Materials Project"}, {"formula": "Au3Ga2", "space_group": "Pnma", "share_of_atoms": 0.357, "formation_energy_eV_per_atom": -0.187, "structure_is_from": "Alexandria"}, {"formula": "MnAu2", "space_group": "I4/mmm", "share_of_atoms": 0.107, "formation_energy_eV_per_atom": -0.299, "structure_is_from": "the Materials Project"}], "energy_above_that_mixture_meV_per_atom": 52}, "structure": {"cell": {"a": 7.627, "b": 5.713, "c": 11.378}, "sites": [["Mn", "4a", 0, 0, 0], ["Au", "4c", 0, 0.0325, 0.25], ["Au", "16h", 0.195, 0.3578, 0.1075], ["Ga", "4c", 0, 0.6033, 0.25]], "relaxed_in": "r²SCAN", "before_relaxation": {"source": "a calculated one from the Alexandria database", "space_group": "Cmcm", "cell": {"a": 7.672, "b": 5.71, "c": 11.636}, "sites": [["Mn", "4a", 0, 0, 0], ["Au", "4c", 0, 0.0354, 0.25], ["Au", "16h", 0.1993, 0.3543, 0.108], ["Ga", "4c", 0, 0.5993, 0.25]]}}, "run_times": {"relaxation_and_ground_state": ["The learned potential PET-OMat, first guess at the structure, which DFT may not use (14 atoms): 9 s on 4 vCPUs (AMD EPYC).", "r²SCAN single point (14 atoms, 32 k-points, spin-polarised): 39 s on 4 vCPUs (Intel Xeon).", "r²SCAN single point, 13 runs (spin-polarised): from 11 s (14 atoms, 216 k-points, light settings) to 95 s (28 atoms, 96 k-points, light settings) on 16 vCPUs (Intel Xeon), summing to 11 min.", "r²SCAN relaxation, 3 runs (14 atoms, spin-polarised): from 40 s (180 k-points, 6 steps) to 68 s (432 k-points, 4 steps) on 16 vCPUs (Intel Xeon), summing to 2.9 min.", "r²SCAN single point with band energies (14 atoms, 432 k-points, bands at 216 k-points, spin-polarised): 65 s on 16 vCPUs (Intel Xeon).", "r²SCAN single point with density of states (14 atoms, 72 k-points, 576-point k-mesh for the density of states, spin-polarised): 30 s on 16 vCPUs (Intel Xeon).", "r²SCAN+SOC single point with density of states (14 atoms, 72 k-points, 576-point k-mesh for the density of states): 2.4 min on 16 vCPUs (Intel Xeon).", "Together these used 4.7 vCPU-hours."]}}